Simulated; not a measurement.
{"formula": "AlTiTaO6", "space_group": "P4_2nm", "property": "infrared spectrum", "method": {"name": "r²SCAN, from the harmonic vibrations at Γ and the Born charges", "program": "dft", "known_error": "In our tests of r²SCAN on 200 measured infrared and Raman lines of 41 crystals, half of the frequencies were within 1.6% and nine in ten within 7%, soft ones worst, but no intensity was compared with a measurement."}, "notes": ["By symmetry, the optical modes are 3B1 + 9B2, seen in Raman spectra alone; 8A1 + 14E, seen in both Raman and infrared spectra; and 3A2, seen in neither.", "Only a few kinds of bond are examined in naming a mode's motion, so it may also stretch others.", "The lines are at their harmonic, transverse frequencies, and a negative one is imaginary. Stability away from Γ wasn't calculated. Intensities are areas, averaged over directions and for a mole of the formula as it's written. A relative one has the largest as 100, and is null where symmetry forbids the line. Brackets give the direction of the field that is absorbed. Only the main shares of the kinetic energy are given.", "The values leave out spin–orbit coupling.", "The remaining notes are on the crystal's structure and ground state.", "The gap in r²SCAN is typically 20 to 30% too narrow, by our tests."], "caution": "Some of these results are doubtful; see the notes after them.", "values": {"infrared_active_lines": 22, "strongest_line_cm-1": null, "as_calculated_for_the_unstable_structure": {"strongest_line_cm-1": 240, "its_intensity_km_per_mol": 4104, "total_intensity_km_per_mol": 15026, "highest_polar_longitudinal_frequency_cm-1": 839, "lines": [{"frequency_cm-1": -28, "symmetry": "E (⊥ c)", "relative_intensity": 0, "raman_active": true, "kinetic_energy": "Ta 73%, Ti 27%"}, {"frequency_cm-1": 150, "symmetry": "B2", "relative_intensity": null, "raman_active": true, "kinetic_energy": "Ta 77%"}, {"frequency_cm-1": 158, "symmetry": "B1", "relative_intensity": null, "raman_active": true, "kinetic_energy": "O 100%"}, {"frequency_cm-1": 180, "symmetry": "E (⊥ c)", "relative_intensity": 24, "raman_active": true, "kinetic_energy": "Ti 32%, Al 30%, O 25%"}, {"frequency_cm-1": 199, "symmetry": "E (⊥ c)", "relative_intensity": 68, "raman_active": true, "kinetic_energy": "O 51%, Ta 34%"}, {"frequency_cm-1": 231, "symmetry": "A2", "relative_intensity": null, "raman_active": false, "kinetic_energy": "O 100%"}, {"frequency_cm-1": 240, "symmetry": "A1 (∥ c)", "relative_intensity": 100, "raman_active": true, "kinetic_energy": "O 70%, Ta 25%", "motion": "stretches Ti–O"}, {"frequency_cm-1": 264, "symmetry": "A2", "relative_intensity": null, "raman_active": false, "kinetic_energy": "O 100%"}, {"frequency_cm-1": 265, "symmetry": "E (⊥ c)", "relative_intensity": 49, "raman_active": true, "kinetic_energy": "Ti 68%, O 22%"}, {"frequency_cm-1": 302, "symmetry": "E (⊥ c)", "relative_intensity": 4, "raman_active": true, "kinetic_energy": "O 85%"}, {"frequency_cm-1": 311, "symmetry": "B2", "relative_intensity": null, "raman_active": true, "kinetic_energy": "Ti 46%, O 26%"}, {"frequency_cm-1": 331, "symmetry": "E (⊥ c)", "relative_intensity": 3, "raman_active": true, "kinetic_energy": "O 76%"}, {"frequency_cm-1": 351, "symmetry": "A1 (∥ c)", "relative_intensity": 20, "raman_active": true, "kinetic_energy": "Ti 68%, Ta 22%"}, {"frequency_cm-1": 359, "symmetry": "E (⊥ c)", "relative_intensity": 17, "raman_active": true, "kinetic_energy": "Al 76%, O 20%", "motion": "stretches Al–O"}, {"frequency_cm-1": 385, "symmetry": "E (⊥ c)", "relative_intensity": 0, "raman_active": true, "kinetic_energy": "Al 44%, O 41%"}, {"frequency_cm-1": 392, "symmetry": "B1", "relative_intensity": null, "raman_active": true, "kinetic_energy": "O 100%"}, {"frequency_cm-1": 402, "symmetry": "E (⊥ c)", "relative_intensity": 0, "raman_active": true, "kinetic_energy": "O 90%"}, {"frequency_cm-1": 410, "symmetry": "B1", "relative_intensity": null, "raman_active": true, "kinetic_energy": "O 100%"}, {"frequency_cm-1": 417, "symmetry": "B2", "relative_intensity": null, "raman_active": true, "kinetic_energy": "Al 47%, O 36%, Ti 17%"}, {"frequency_cm-1": 438, "symmetry": "E (⊥ c)", "relative_intensity": 2, "raman_active": true, "kinetic_energy": "O 95%", "motion": "stretches Al–O"}, {"frequency_cm-1": 461, "symmetry": "A2", "relative_intensity": null, "raman_active": false, "kinetic_energy": "O 100%"}, {"frequency_cm-1": 474, "symmetry": "B2", "relative_intensity": null, "raman_active": true, "kinetic_energy": "O 94%", "motion": "stretches Al–O and Ti–O"}, {"frequency_cm-1": 477, "symmetry": "A1 (∥ c)", "relative_intensity": 11, "raman_active": true, "kinetic_energy": "Al 84%", "motion": "stretches Al–O"}, {"frequency_cm-1": 482, "symmetry": "E (⊥ c)", "relative_intensity": 0, "raman_active": true, "kinetic_energy": "O 99%", "motion": "stretches Ti–O"}, {"frequency_cm-1": 516, "symmetry": "E (⊥ c)", "relative_intensity": 26, "raman_active": true, "kinetic_energy": "O 92%", "motion": "stretches Al–O"}, {"frequency_cm-1": 519, "symmetry": "A1 (∥ c)", "relative_intensity": 0, "raman_active": true, "kinetic_energy": "O 99%"}, {"frequency_cm-1": 548, "symmetry": "E (⊥ c)", "relative_intensity": 36, "raman_active": true, "kinetic_energy": "O 80%"}, {"frequency_cm-1": 558, "symmetry": "B2", "relative_intensity": null, "raman_active": true, "kinetic_energy": "O 91%", "motion": "stretches Al–O and Ti–O"}, {"frequency_cm-1": 570, "symmetry": "A1 (∥ c)", "relative_intensity": 0, "raman_active": true, "kinetic_energy": "O 98%", "motion": "stretches Ti–O and Al–O"}, {"frequency_cm-1": 610, "symmetry": "E (⊥ c)", "relative_intensity": 1, "raman_active": true, "kinetic_energy": "O 97%"}, {"frequency_cm-1": 658, "symmetry": "B2", "relative_intensity": null, "raman_active": true, "kinetic_energy": "O 99%"}, {"frequency_cm-1": 664, "symmetry": "A1 (∥ c)", "relative_intensity": 0, "raman_active": true, "kinetic_energy": "O 100%"}, {"frequency_cm-1": 706, "symmetry": "A1 (∥ c)", "relative_intensity": 2, "raman_active": true, "kinetic_energy": "O 100%", "motion": "stretches Al–O and Ti–O"}, {"frequency_cm-1": 729, "symmetry": "B2", "relative_intensity": null, "raman_active": true, "kinetic_energy": "O 75%, Ti 18%", "motion": "stretches Ti–O and Al–O"}, {"frequency_cm-1": 744, "symmetry": "B2", "relative_intensity": null, "raman_active": true, "kinetic_energy": "O 77%, Al 18%"}, {"frequency_cm-1": 824, "symmetry": "A1 (∥ c)", "relative_intensity": 0, "raman_active": true, "kinetic_energy": "O 100%"}, {"frequency_cm-1": 862, "symmetry": "B2", "relative_intensity": null, "raman_active": true, "kinetic_energy": "O 97%"}]}}, "structure": {"cell": {"a": 4.575, "c": 8.867}, "sites": [["Al", "2a", 0, 0, 0], ["Ti", "2a", 0, 0, 0.3311], ["Ta", "2a", 0, 0, 0.6661], ["O", "4c", 0.1918, 0.1918, 0.1624], ["O", "4c", 0.1955, 0.1955, 0.8379], ["O", "4c", 0.2008, 0.2008, 0.4988]], "relaxed_in": "r²SCAN", "starting_structure": "a calculated one from the Materials Project"}, "ground_state": {"method": "r²SCAN", "program": "dft", "energy_above_hull_meV_per_atom": 25, "magnetic_order": "none"}, "notes_on_the_results": {"notes": ["No line or strength counts as a value, since the structure is unstable.", "The Born charges, as means over directions and each element's atoms, are 3.58 for Al, 6.02 for Ti, 7.16 for Ta and −2.79 for O. A line's dipole needn't follow from the mean Born charges, since their principal values run from −4.85 to −1.33 for O.", "An imaginary frequency means that in r²SCAN the crystal would distort along that vibration. Moving the atoms along the vibration at 28i cm⁻¹ would lower the space group to Cm or Pc, or further, depending on how its components are combined."]}, "run_times": {"this_property": ["r²SCAN DFPT Γ-point phonons, permittivity and Born charges with their ground state (18 atoms, 72 k-points, further k-points of its own for the field's response): 30 s on 16 vCPUs (AMD EPYC).", "r²SCAN DFPT Γ-point phonons with their ground state (18 atoms, 294 k-points): 84 s on 16 vCPUs (AMD EPYC).", "Together these used 30 vCPU-minutes."]}}